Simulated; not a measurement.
{"formula": "CoNiSb", "space_group": "P4/nmm", "property": "Bader charges", "method": {"name": "r²SCAN, with Bader's analysis of the density", "program": "our DFT code", "known_error": "In our tests on over 100 crystals, our DFT code's and VASP's mean charges of an element differed by 0.01 e in the median, and by about 0.3 e at most, in perchlorates, where our DFT code's match a calculation with all the electrons."}, "notes": ["A Bader charge is not an oxidation state: in a salt it's usually smaller, and in an alloy it also counts how the atoms share the space.", "Our own script averages the atoms' charges, and gives any maximum of the density on a bond between two like atoms of a non-metal or metalloid to those atoms.", "Electrons between the atoms, as in an electride, count as an atom's unless the density has a maximum there.", "The values leave out spin–orbit coupling.", "The remaining notes are on the crystal's structure and ground state.", "r²SCAN puts the magnetic metals Cr, Fe and Co too low in energy beside many of their compounds, so one that has been made can seem unstable, most of all where that element is among its competing phases.", "A non-collinear magnetic order, of which none was calculated, may be lower.", "r²SCAN can give a metal moments that are too large, or that the real one lacks, and can choose the wrong order."], "caution": "The crystal's structure or ground state is in some doubt; see the notes after the results.", "structure": {"origin_choice": 2, "cell": {"a": 3.968, "c": 5.825}, "sites": [["Ni", "2a", 0.75, 0.25, 0], ["Co", "2c", 0.25, 0.25, 0.2574], ["Sb", "2c", 0.25, 0.25, 0.7099]], "relaxed_in": "r²SCAN", "starting_structure": "a guess, made by putting other elements into a known structure and scaling its cell"}, "values": {"mean_charges_e": {"Co": 0.21, "Ni": -0.18, "Sb": -0.02}, "mean_basin_volumes_Å3": {"Ni": 11.6, "Co": 12.6, "Sb": 21.7}}, "ground_state": {"method": "r²SCAN", "program": "our DFT code", "energy_above_hull_meV_per_atom": 220, "magnetic_order": "antiferromagnetic"}, "notes_on_the_results": {"notes": ["The remaining notes are on the crystal's structure and ground state.", "The crystal's relaxation moved far from the starting structure.", "Another structure of this formula, one built by analogy with a form of MnCoSb, in space group Fm-3m, lies 30 meV per atom below the crystal.", "In its magnetic order, a distortion strains the crystal by up to 1.3%, which is averaged out in the structure that is given."]}, "run_times": {"this_property": ["Our DFT code, r²SCAN single point with Bader charges (12 atoms, 512 k-points, spin-polarised): 71 s on 16 vCPUs (AMD EPYC)."]}}